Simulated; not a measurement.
{"material": "amorphous SiO₂/largely crystalline HfO₂ with an oxide layer of In, at 10.9×10¹⁴ cations/cm²", "family": "thinner and thicker dipole layers between amorphous silica and largely crystalline hafnia", "design": {"dopant": "In", "codopant": null, "share": 50, "cations": 12}, "added_cations_1e14_per_cm2": {"In": 10.88}, "method": "Learned potentials made this structure. NEP89 quenched the two films, and PET-MAD relaxed them, and then, with every mass set to 25 u, melted the middle of the stack at 5000 K, held it at 3200 K for 4.5 ps, cooled it to 1400 K in 9 ps and then to 100 K, and relaxed it. r²SCAN at 500 eV (PAW, Γ point, dipole correction) then relaxed it for up to 12 steps, towards 0.12 eV/Å. Atoms tagged 0 stayed where the potentials put them, and those tagged 2 moved as one body. The undoped stacks' and crystalline oxides' values were calculated beforehand in the DFT code, with the same PAW files. A threshold shift is the vacuum step of a blank, which is the same stack with a layer of HfO₂, less this stack's. The blank's layer has as many cations as this one. What HSE06 adds to the blank is taken from a blank with eight. No cell was tested for whether bonds still join the silica to the hafnia.", "check_against_measurements": "At this dose the method failed its check. With La, Al and Y, mean shifts from the blank were 0.37 V off, where predicting no shift gives 0.29, though the three came out in the measured order. From the stack with no layer, which wasn't the check's zero, they were 0.20 V off. The measured values were interpolated or scaled from other doses, and the other elements and quantities are unchecked at this one. No measured shift was compared for In.", "limits": "There is no silicon channel, gate metal or fixed charge, and the layer was put at the interface by hand. The potentials have no explicit long-range electrostatics. PET-MAD's energies favour large dipoles more than r²SCAN's do, so it probably exaggerates differences between layers. The slab's free faces can set its gap. The melt's height is fixed by an assumed volume for each oxide, which the added thickness mostly repeats.", "note": "This is one small glass. Its step scatters from glass to glass by 0.6 to 1.2 V, depending on the layer, so only the mean of many is a prediction. A state's shares are as the DFT code divides it among the atoms, and another division would give other shares.", "zero_of_the_shifts": "The blank only adds HfO₂ to HfO₂, which should shift nothing, yet its vacuum step lies 0.41 ± 0.05 V from that of the stack with no layer, for an unknown cause. So the zero of these shifts is unsure by about that much, and those from the blank were mostly more negative than the measured ones. This layer's mean shift is negative from the blank and positive from the stack with no layer, so the calculation doesn't show which way it moves a threshold.", "threshold_shift_of_all_cells_V": {"mean": -0.212, "standard_error": 0.07, "cells": 126, "mean_from_the_stack_with_no_layer": 0.197}, "r2SCAN": {"vacuum_step_hafnia_less_silica_eV": -1.943, "slab_gap_eV": 2.741, "highest_filled_state_shares": {"Si": 0.02, "O": 0.95, "Hf": 0.02, "In": 0.01}, "lowest_empty_state_shares": {"Si": 0.03, "O": 0.57, "Hf": 0.03, "In": 0.37}, "threshold_shift_V": 0.28, "largest_force_left_eV_per_angstrom": 0.552, "dopants": {"In": {"effective_coordination_number": 5.21, "oxygen_bond_angstrom": 2.161, "share_of_its_oxygens_on_Si": 0.41, "share_of_its_oxygens_on_Hf": 0.59}}, "Si_O_Si_bridges": 42, "oxygens_on_one_Si": 13, "O_O_bonds": 0}, "structure_from_the_learned_potentials": {"cell_angstrom": [10.5, 10.5, 30.0], "elements": "Si O O Si O O O O O O O O O O Si O O O O Si O Si O Si O O O Si O O Si O Si Si O O O O O Si O O Si Si Si Si Si O O O O O O Si Si O O O Si Si Si Si O O O O O O Si Si O O O O O Hf O O Hf Hf O O O Hf Hf O Hf O Hf O O Hf O O O O O O O O O O Hf Hf O Hf O Hf Hf Hf O O Hf O O O O O O O O Hf O O O O O O Hf O O Hf O Hf Hf O Hf O Hf Hf Hf O O O In O O O In In In O O O O In In O O In In O O In O In In In O O O O O O", "tags": "011000001100101101111111010100100110011011101011111001101100001100000110122221121212221222111222221221211121111121112211121121211222111122212122111111111111111111111111111111", "positions_angstrom": [[5.218, 5.362, 7.968], [7.092, 2.429, 13.227], [8.943, 3.461, 9.284], [4.324, 3.213, 6.079], [1.137, 1.319, 5.895], [6.629, 0.207, 6.097], [0.399, 10.289, 8.049], [4.559, 6.758, 7.409], [0.754, 4.649, 9.439], [1.84, 0.776, 12.382], [2.836, 3.386, 5.437], [2.194, 7.564, 6.625], [0.968, 8.382, 9.847], [7.838, 1.337, 8.215], [1.604, 3.255, 9.427], [9.129, 6.001, 10.075], [4.456, 1.588, 6.208], [8.222, 1.321, 10.665], [7.517, 4.766, 11.457], [8.646, 2.01, 13.796], [5.539, 5.489, 9.539], [4.416, 9.802, 9.427], [3.453, 0.185, 10.374], [7.398, 2.835, 16.227], [0.028, 6.51, 5.477], [10.131, 10.464, 11.574], [10.154, 7.907, 7.63], [8.504, 6.207, 11.638], [5.563, 3.87, 5.203], [4.366, 4.037, 7.502], [0.438, 1.362, 11.787], [4.326, 9.26, 6.256], [7.028, 4.199, 5.905], [9.676, 4.883, 9.079], [8.957, 9.348, 9.593], [3.38, 8.829, 8.621], [7.637, 2.713, 6.113], [5.443, 8.952, 10.392], [4.391, 0.17, 12.803], [1.472, 2.885, 6.174], [3.326, 3.267, 13.111], [7.51, 9.738, 11.867], [6.412, 8.562, 11.656], [0.607, 7.782, 6.307], [3.434, 4.227, 11.834], [0.201, 0.11, 6.428], [8.677, 10.285, 10.892], [5.104, 4.352, 11.778], [9.944, 2.289, 12.767], [6.796, 9.142, 16.532], [2.887, 8.664, 12.081], [1.792, 2.91, 7.765], [9.182, 0.542, 6.116], [6.196, 4.422, 10.565], [7.855, 2.306, 9.474], [9.522, 5.233, 7.526], [6.425, 3.028, 9.789], [2.922, 3.68, 10.36], [10.381, 8.952, 8.862], [7.81, 1.194, 6.613], [5.103, 0.162, 6.649], [3.623, 8.076, 7.196], [0.817, 2.152, 10.373], [7.198, 1.284, 16.662], [5.194, 0.178, 8.257], [0.514, 9.245, 5.592], [6.644, 5.122, 7.2], [0.252, 3.848, 5.701], [9.777, 5.136, 5.939], [3.1, 10.309, 11.939], [8.615, 3.072, 15.11], [8.309, 4.967, 5.217], [0.189, 6.152, 16.005], [5.481, 8.52, 22.972], [5.483, 5.801, 22.788], [1.985, 7.056, 24.369], [1.984, 5.802, 22.788], [3.85, 1.803, 20.882], [8.943, 6.266, 20.67], [5.479, 1.8, 24.361], [5.576, 9.492, 19.0], [3.73, 0.507, 24.726], [8.821, 8.336, 14.847], [7.23, 9.638, 23.258], [0.232, 4.393, 23.275], [1.979, 3.275, 22.979], [5.296, 0.21, 17.066], [7.228, 2.948, 24.795], [8.978, 1.8, 24.364], [8.981, 3.279, 22.982], [9.344, 2.243, 19.824], [3.734, 3.199, 19.377], [8.911, 9.862, 18.952], [7.23, 8.202, 24.792], [1.975, 0.552, 22.774], [8.985, 5.807, 22.794], [8.978, 0.553, 22.775], [1.983, 8.522, 22.971], [9.044, 4.814, 19.345], [0.229, 2.947, 24.797], [5.48, 0.55, 22.774], [2.111, 4.738, 19.264], [3.731, 4.39, 23.268], [2.161, 0.514, 20.665], [0.283, 7.279, 20.6], [5.413, 5.861, 20.537], [3.733, 8.204, 24.79], [1.976, 6.082, 20.734], [0.332, 3.539, 19.415], [5.09, 5.441, 16.652], [7.291, 4.67, 21.179], [3.761, 4.575, 21.12], [5.482, 7.054, 24.37], [5.604, 4.183, 19.321], [5.177, 6.666, 18.406], [3.75, 9.79, 21.143], [7.228, 0.506, 24.73], [3.735, 5.759, 24.743], [9.1, 7.253, 18.607], [7.167, 9.838, 21.202], [0.177, 10.143, 21.002], [3.732, 9.639, 23.254], [0.317, 4.665, 21.168], [1.99, 9.665, 19.207], [7.232, 5.759, 24.748], [4.583, 1.182, 15.605], [8.982, 8.525, 22.98], [3.753, 9.279, 16.939], [8.748, 0.444, 20.611], [5.482, 3.274, 22.976], [0.239, 5.76, 24.751], [1.978, 1.8, 24.362], [3.417, 6.449, 15.995], [5.405, 0.421, 20.53], [7.502, 3.413, 19.584], [3.744, 4.126, 17.385], [0.233, 9.641, 23.256], [0.227, 0.506, 24.731], [8.984, 7.057, 24.376], [0.141, 8.746, 18.975], [7.231, 4.393, 23.273], [4.831, 1.477, 18.618], [3.729, 2.948, 24.792], [0.236, 8.203, 24.79], [6.954, 7.56, 14.784], [1.76, 7.821, 14.3], [7.169, 6.299, 16.626], [8.175, 6.028, 13.424], [8.776, 10.009, 16.125], [1.908, 5.338, 17.111], [7.043, 7.978, 18.358], [10.125, 6.7, 12.182], [6.995, 1.719, 20.45], [7.354, 7.307, 11.274], [0.152, 9.326, 16.964], [6.757, 4.502, 13.643], [1.964, 8.404, 16.29], [5.415, 6.0, 14.52], [3.714, 7.092, 20.574], [3.706, 8.357, 18.868], [9.103, 5.505, 17.209], [1.786, 2.138, 19.468], [8.812, 0.55, 14.372], [10.241, 7.035, 14.231], [5.668, 8.185, 13.082], [3.731, 7.191, 13.693], [4.746, 1.884, 13.764], [1.479, 7.271, 11.371], [2.858, 5.774, 12.133], [7.817, 3.665, 17.55], [0.26, 4.063, 17.52], [6.119, 3.708, 15.612], [7.104, 7.067, 20.361], [1.77, 7.293, 18.201]]}, "structure_after_r2SCAN": {"cell_angstrom": [10.5, 10.5, 30.0], "elements": "Si O O Si O O O O O O O O O O Si O O O O Si O Si O Si O O O Si O O Si O Si Si O O O O O Si O O Si Si Si Si Si O O O O O O Si Si O O O Si Si Si Si O O O O O O Si Si O O O O O Hf O O Hf Hf O O O Hf Hf O Hf O Hf O O Hf O O O O O O O O O O Hf Hf O Hf O Hf Hf Hf O O Hf O O O O O O O O Hf O O O O O O Hf O O Hf O Hf Hf O Hf O Hf Hf Hf O O O In O O O In In In O O O O In In O O In In O O In O In In In O O O O O O", "tags": "011000001100101101111111010100100110011011101011111001101100001100000110122221121212221222111222221221211121111121112211121121211222111122212122111111111111111111111111111111", "positions_angstrom": [[5.218, 5.362, 7.968], [7.47, 2.452, 12.948], [8.891, 3.464, 9.286], [4.324, 3.213, 6.079], [1.137, 1.319, 5.895], [6.629, 0.207, 6.097], [0.399, 10.289, 8.049], [4.559, 6.758, 7.409], [0.689, 4.629, 9.448], [1.952, 0.953, 12.41], [2.836, 3.386, 5.437], [2.194, 7.564, 6.625], [1.004, 8.402, 9.827], [7.838, 1.337, 8.215], [1.578, 3.272, 9.39], [8.997, 6.022, 9.943], [4.456, 1.588, 6.208], [8.335, 1.323, 10.65], [7.394, 4.808, 11.311], [8.843, 2.108, 13.726], [5.43, 5.437, 9.549], [4.387, 9.844, 9.403], [3.459, 0.284, 10.33], [7.05, 2.658, 15.824], [0.028, 6.51, 5.477], [10.221, 10.507, 11.639], [10.154, 7.907, 7.63], [8.404, 6.262, 11.479], [5.563, 3.87, 5.203], [4.366, 4.037, 7.502], [0.533, 1.431, 11.77], [4.326, 9.26, 6.256], [7.028, 4.199, 5.905], [9.633, 4.87, 9.062], [8.999, 9.343, 9.65], [3.38, 8.829, 8.621], [7.637, 2.713, 6.113], [5.438, 9.075, 10.388], [4.487, 0.662, 12.741], [1.472, 2.885, 6.174], [2.917, 3.707, 13.111], [7.582, 9.742, 11.885], [6.412, 8.656, 11.61], [0.607, 7.782, 6.307], [3.323, 4.415, 11.721], [0.201, 0.11, 6.428], [8.762, 10.304, 10.935], [4.998, 4.206, 11.756], [10.176, 2.418, 12.775], [6.591, 8.974, 16.227], [3.019, 8.934, 12.183], [1.792, 2.91, 7.765], [9.182, 0.542, 6.116], [6.077, 4.324, 10.512], [7.846, 2.282, 9.482], [9.522, 5.233, 7.526], [6.375, 2.934, 9.774], [2.886, 3.729, 10.302], [10.381, 8.952, 8.862], [7.81, 1.194, 6.613], [5.103, 0.162, 6.649], [3.623, 8.076, 7.196], [0.845, 2.124, 10.312], [6.819, 1.093, 16.119], [5.194, 0.178, 8.257], [0.514, 9.245, 5.592], [6.644, 5.122, 7.2], [0.252, 3.848, 5.701], [9.777, 5.136, 5.939], [3.253, 10.546, 11.934], [8.465, 3.162, 15.065], [8.309, 4.967, 5.217], [0.01, 6.022, 15.724], [5.234, 8.306, 22.505], [5.235, 5.587, 22.321], [1.737, 6.841, 23.903], [1.736, 5.588, 22.321], [3.581, 1.607, 20.455], [8.734, 6.023, 20.21], [5.232, 1.586, 23.894], [5.319, 9.3, 18.59], [3.482, 0.293, 24.259], [8.659, 8.364, 14.586], [6.983, 9.424, 22.791], [-0.016, 4.178, 22.808], [1.731, 3.061, 22.512], [5.02, 0.008, 16.704], [6.98, 2.733, 24.328], [8.73, 1.586, 23.897], [8.733, 3.064, 22.516], [9.072, 2.03, 19.353], [3.479, 2.988, 18.968], [8.703, 9.745, 18.371], [6.983, 7.988, 24.325], [1.727, 0.337, 22.308], [8.738, 5.592, 22.327], [8.73, 0.339, 22.308], [1.736, 8.308, 22.504], [8.779, 4.577, 18.848], [-0.019, 2.732, 24.33], [5.232, 0.335, 22.307], [1.864, 4.473, 18.793], [3.483, 4.176, 22.801], [1.916, 0.306, 20.211], [0.057, 7.055, 20.212], [5.172, 5.659, 20.133], [3.485, 7.989, 24.324], [1.744, 5.853, 20.247], [0.074, 3.293, 18.938], [4.883, 5.317, 16.265], [7.068, 4.474, 20.738], [3.466, 4.37, 20.676], [5.234, 6.84, 23.904], [5.305, 3.979, 18.97], [4.956, 6.473, 17.998], [3.512, 9.588, 20.688], [6.98, 0.291, 24.264], [3.487, 5.544, 24.276], [8.891, 7.065, 18.251], [6.949, 9.602, 20.711], [-0.084, 9.9, 20.501], [3.484, 9.424, 22.787], [0.05, 4.443, 20.678], [1.792, 9.459, 18.767], [6.984, 5.544, 24.281], [3.89, 1.017, 15.574], [8.734, 8.31, 22.513], [3.581, 8.986, 16.52], [8.506, 0.231, 20.132], [5.234, 3.06, 22.509], [-0.008, 5.545, 24.284], [1.73, 1.586, 23.896], [3.212, 6.341, 15.598], [5.17, 0.229, 20.111], [7.216, 3.19, 19.2], [3.524, 3.962, 16.9], [-0.015, 9.426, 22.789], [-0.021, 0.291, 24.264], [8.736, 6.843, 23.909], [-0.05, 8.516, 18.576], [6.983, 4.178, 22.806], [4.671, 1.288, 18.263], [3.481, 2.734, 24.325], [-0.012, 7.989, 24.323], [6.835, 7.492, 14.576], [1.528, 7.628, 13.845], [6.998, 6.084, 16.287], [8.125, 5.954, 13.275], [8.634, 9.938, 15.94], [1.689, 5.116, 16.678], [6.845, 7.803, 17.998], [9.938, 6.885, 11.974], [6.771, 1.51, 20.109], [7.225, 7.339, 11.198], [0.048, 9.049, 16.606], [6.745, 4.363, 13.367], [1.786, 8.174, 15.889], [5.334, 5.925, 14.24], [3.486, 6.872, 20.184], [3.485, 8.135, 18.484], [8.865, 5.213, 16.761], [1.527, 1.901, 19.012], [9.152, 0.725, 14.448], [9.981, 6.948, 14.012], [5.613, 8.313, 13.012], [3.742, 7.186, 13.447], [3.958, 2.198, 13.992], [1.379, 7.694, 11.591], [2.936, 6.013, 11.83], [7.222, 3.48, 17.2], [0.008, 3.807, 17.047], [5.737, 3.406, 15.075], [6.869, 6.843, 19.942], [1.58, 7.022, 17.92]]}, "run_times": ["melt and quench of 2 cells with the learned potential PET-MAD, 64 runs (174 atoms): 3,226 to 5,689 s each on 4 vCPUs (AMD EPYC, Intel Xeon).", "r²SCAN relaxation, 127 runs (174 atoms): 132 to 1,174 s each on 16 vCPUs (AMD EPYC, Intel Xeon).", "HSE06 single point, 4 runs (174 atoms): 539 to 1,012 s each on 16 vCPUs (AMD EPYC, Intel Xeon)."]}